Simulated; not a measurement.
{"material": "Cu(111) on ZrO₂(001) (tetragonal zirconia structure)", "family": "metal films on oxides and halides", "design": {"metal": "Cu(111)", "substrate": "t-ZrO2(001)"}, "interface": "Cu(111) on ZrO₂(001) (tetragonal zirconia structure)", "metal_structure": "fcc", "model": "A clean film on a clean face, at 0 K. It is strained to a common cell with at least six of its atoms to a layer, and never to a smaller one or a multiple of that, even where the two lattices match, so it usually meets the face at many different sites. The work of adhesion is the work to part them, or twice the metal's surface energy if that is less. The contact angle follows from it by the Young–Dupré equation.", "method": "r²SCAN+rVV10 with PAW at 450 eV, in the DFT code. The learned potential PET-MAD searched for the face's reconstruction and the film's placing, and DFT relaxed the lowest that it found, with the ceramic's lower half held and the film's outer layers rigid. There is no dipole correction. Each material's crystal and surface energy, and an insulator's band edges, were calculated once beforehand, and aren't among this design's timed runs.", "check_against_measurements": {"summary": "The work of adhesion was compared with published wetting, mostly read at second hand (Harding 1970, Ogino 1973, Li 1992, Gladkikh 2015, and others). Nearly all is of liquid drops, whose works were divided by 0.78, the median ratio of the liquids' measured tensions to the calculated surface energies. On 46 pairs, changes were 0.73 J/m² off, against 0.84 for predicting none, but changes of substrate alone were no better than predicting none, and Fe, Co and Ni on silica came out about 1 J/m² too low. So the least change is supported only for a change of metal. A single contact angle, fitted to all pairs, does better, at 0.60. Pairs that reacted in the laboratory were left out, though some are allowed here, such as Ti on MgO. The angle was not scored, and the height and the barrier are unchecked. Three pairs that were found later, on Y₂O₃ and BaTiO₃, were missed by 0.4 to 0.6 J/m², and leave those figures nearly as they are. Only 16 of the listed crystals were compared, so the rest are unchecked, as are films of Sb, Bi and compounds.", "properties": {"work of adhesion": {"bar": "missed, with an error in a change of 0.73 J/m² where at most 0.45 was allowed, and 73% of signs right where 80% were needed", "least_change_taken_as_resolved": "0.8 J/m²"}}, "failed": {"a work of adhesion's change between two substrates": "an error in a change of 0.68 J/m², against a bar of 0.45 and 0.60 for predicting no change"}}, "work_of_adhesion_J_per_m2": 0.86, "work_to_part_J_per_m2": 0.86, "work_to_part_before_sides_relax_J_per_m2": 0.93, "work_to_part_by_PET_MAD_J_per_m2": 0.64, "given_back_as_sides_relax_J_per_m2": {"film": 0.05, "ceramic": 0.03}, "contact_angle_degrees": 122, "metal_surface_energy_J_per_m2": 1.85, "ceramic_surface_energy_mean_of_both_faces_J_per_m2": 1.67, "first_layer_above_highest_ceramic_atom_angstrom": 1.94, "first_layer_to_nearest_ceramic_atom": {"Cu–O": {"least_angstrom": 2.02, "mean_angstrom": 2.45, "film_atoms": 12, "film_atoms_near_the_least": 6, "near_means_within_angstrom": 0.35}, "Cu–Zr": {"least_angstrom": 3.0, "mean_angstrom": 3.24, "film_atoms": 12, "film_atoms_near_the_least": 9, "near_means_within_angstrom": 0.35}}, "in_the_top_angstrom_of_a_cell_of_the_bare_face": "1 O and 1 Zr", "area_angstrom2": 64.6, "film_principal_strains": [0.0092, -0.0289], "angle_as_laid_between_film_shortest_in_plane_bond_and_face_shortest_repeat_degrees": 14.0, "k_mesh": [5, 2, 1], "electron_barrier_with_HSE06_edges_eV": 1.13, "ceramic_HSE06_gap_on_its_mesh_eV": 5.71, "barrier_range_over_the_middle_atoms_eV": 0.23, "barrier_definition": "The bulk's HSE06 conduction edge, lined up on the electrostatic potential at the slab's middle atoms, less the slab's r²SCAN+rVV10 Fermi level. The range is the span of those atoms' line-ups. That span is between single sites of a thin, relaxed slab, and isn't the mean's error. In 173 test designs the innermost atoms alone moved the mean by at most about 0.25 eV.", "bulk_HSE06_and_r2SCAN_edges_seconds_on_16_CPUs": 43, "structure_relaxed_by_PET_MAD": {"cell_angstrom": [[3.593, 3.593, 0.0], [-7.187, 10.78, 0.0], [0.0, 0.0, 29.006]], "elements": ["O", "O", "O", "O", "O", "Zr", "Zr", "Zr", "Zr", "Zr", "O", "O", "O", "O", "O", "O", "O", "O", "O", "O", "Zr", "Zr", "Zr", "Zr", "Zr", "O", "O", "O", "O", "O", "O", "O", "O", "O", "O", "Zr", "Zr", "Zr", "Zr", "Zr", "O", "O", "O", "O", "O", "O", "O", "O", "O", "O", "Zr", "Zr", "Zr", "Zr", "Zr", "O", "O", "O", "O", "O", "Cu", "Cu", "Cu", "Cu", "Cu", "Cu", "Cu", "Cu", "Cu", "Cu", "Cu", "Cu", "Cu", "Cu", "Cu", "Cu", "Cu", "Cu", "Cu", "Cu", "Cu", "Cu", "Cu", "Cu", "Cu", "Cu", "Cu", "Cu", "Cu", "Cu", "Cu", "Cu", "Cu", "Cu", "Cu", "Cu", "Cu", "Cu", "Cu", "Cu", "Cu", "Cu", "Cu", "Cu", "Cu", "Cu", "Cu", "Cu"], "positions_angstrom": [[-1.832, 7.185, 5.5], [-1.832, 10.779, 5.5], [-5.426, 10.779, 5.5], [1.761, 3.592, 5.5], [-1.832, 3.592, 5.5], [-3.631, 7.185, 6.444], [-3.631, 10.779, 6.444], [3.556, 3.592, 6.444], [-0.037, 3.592, 6.444], [-0.037, 7.185, 6.444], [-3.624, 8.982, 7.387], [-3.624, 12.576, 7.387], [-0.031, 1.795, 7.387], [-0.031, 5.389, 7.387], [-0.031, 8.982, 7.387], [-1.818, 7.186, 8.101], [-1.818, 10.779, 8.101], [-5.412, 10.779, 8.101], [1.775, 3.592, 8.101], [-1.818, 3.592, 8.101], [-1.796, 8.983, 9.085], [-5.389, 8.983, 9.085], [-5.389, 12.576, 9.085], [1.798, 5.389, 9.085], [-1.796, 5.389, 9.085], [-3.594, 8.984, 10.118], [-3.594, 12.577, 10.118], [-0.0, 1.797, 10.118], [-0.0, 5.39, 10.118], [-3.594, 5.39, 10.118], [-1.805, 7.182, 10.785], [-1.807, 10.773, 10.781], [-5.395, 10.781, 10.74], [1.787, 3.599, 10.748], [-1.807, 3.599, 10.769], [-3.592, 7.158, 11.728], [-3.6, 10.747, 11.721], [-3.585, 14.375, 11.684], [0.008, 3.619, 11.708], [0.007, 7.197, 11.726], [-3.784, 8.945, 12.736], [-3.743, 12.577, 12.713], [-0.156, 1.802, 12.716], [-0.165, 5.409, 12.745], [-0.205, 8.97, 12.756], [-2.022, 7.167, 13.54], [-2.052, 10.752, 13.507], [-5.543, 10.779, 13.407], [1.598, 3.604, 13.425], [-1.966, 3.607, 13.486], [-1.933, 8.969, 14.424], [-5.538, 8.985, 14.335], [1.694, 1.8, 14.295], [1.731, 5.39, 14.349], [-1.873, 5.38, 14.433], [-3.784, 9.0, 15.341], [-3.742, 12.746, 15.296], [-0.073, 1.695, 15.301], [-0.047, 5.366, 15.347], [-0.118, 8.955, 15.364], [2.548, 7.217, 17.36], [3.197, 4.845, 17.248], [-3.409, 13.17, 17.246], [-0.963, 12.605, 17.252], [-0.404, 10.188, 17.258], [0.202, 7.836, 17.223], [4.348, 8.996, 17.249], [4.993, 6.626, 17.411], [-1.599, 14.97, 17.407], [0.846, 14.386, 17.366], [1.401, 11.976, 17.414], [1.994, 9.641, 17.411], [3.03, 8.563, 19.409], [3.614, 6.168, 19.401], [-2.998, 14.56, 19.352], [-0.569, 13.948, 19.396], [0.006, 11.553, 19.388], [0.619, 9.166, 19.393], [1.199, 6.777, 19.34], [5.419, 8.004, 19.352], [-1.158, 16.36, 19.405], [-2.364, 12.194, 19.347], [1.831, 13.373, 19.4], [2.434, 10.974, 19.412], [3.457, 9.933, 21.45], [4.056, 7.537, 21.45], [4.655, 5.141, 21.45], [-0.136, 15.323, 21.45], [0.462, 12.927, 21.45], [1.061, 10.532, 21.45], [1.66, 8.136, 21.45], [2.259, 5.74, 21.45], [2.858, 3.344, 21.45], [-1.933, 13.526, 21.45], [-1.334, 11.13, 21.45], [-0.735, 8.735, 21.45], [2.658, 7.138, 23.506], [3.257, 4.742, 23.506], [-3.331, 13.127, 23.506], [-0.935, 12.528, 23.506], [-0.336, 10.132, 23.506], [0.263, 7.737, 23.506], [4.455, 8.934, 23.506], [5.054, 6.539, 23.506], [-1.534, 14.924, 23.506], [0.862, 14.325, 23.506], [1.461, 11.929, 23.506], [2.06, 9.533, 23.506]]}, "structure_relaxed_by_DFT": {"cell_angstrom": [[3.593, 3.593, 0.0], [-7.187, 10.78, 0.0], [0.0, 0.0, 29.006]], "elements": ["O", "O", "O", "O", "O", "Zr", "Zr", "Zr", "Zr", "Zr", "O", "O", "O", "O", "O", "O", "O", "O", "O", "O", "Zr", "Zr", "Zr", "Zr", "Zr", "O", "O", "O", "O", "O", "O", "O", "O", "O", "O", "Zr", "Zr", "Zr", "Zr", "Zr", "O", "O", "O", "O", "O", "O", "O", "O", "O", "O", "Zr", "Zr", "Zr", "Zr", "Zr", "O", "O", "O", "O", "O", "Cu", "Cu", "Cu", "Cu", "Cu", "Cu", "Cu", "Cu", "Cu", "Cu", "Cu", "Cu", "Cu", "Cu", "Cu", "Cu", "Cu", "Cu", "Cu", "Cu", "Cu", "Cu", "Cu", "Cu", "Cu", "Cu", "Cu", "Cu", "Cu", "Cu", "Cu", "Cu", "Cu", "Cu", "Cu", "Cu", "Cu", "Cu", "Cu", "Cu", "Cu", "Cu", "Cu", "Cu", "Cu", "Cu", "Cu", "Cu"], "positions_angstrom": [[-1.832, 7.185, 5.5], [-1.832, 10.779, 5.5], [-5.426, 10.779, 5.5], [1.761, 3.592, 5.5], [-1.832, 3.592, 5.5], [-3.631, 7.185, 6.444], [-3.631, 10.779, 6.444], [3.556, 3.592, 6.444], [-0.037, 3.592, 6.444], [-0.037, 7.185, 6.444], [-3.624, 8.982, 7.387], [-3.624, 12.576, 7.387], [-0.031, 1.795, 7.387], [-0.031, 5.389, 7.387], [-0.031, 8.982, 7.387], [-1.818, 7.186, 8.101], [-1.818, 10.779, 8.101], [-5.412, 10.779, 8.101], [1.775, 3.592, 8.101], [-1.818, 3.592, 8.101], [-1.796, 8.983, 9.085], [-5.389, 8.983, 9.085], [-5.389, 12.576, 9.085], [1.798, 5.389, 9.085], [-1.796, 5.389, 9.085], [-3.594, 8.984, 10.118], [-3.594, 12.577, 10.118], [0.0, 1.797, 10.118], [0.0, 5.39, 10.118], [-3.594, 5.39, 10.118], [-1.799, 7.191, 10.747], [-1.798, 10.773, 10.738], [-5.392, 10.779, 10.716], [1.792, 3.596, 10.715], [-1.803, 3.598, 10.733], [-3.593, 7.176, 11.738], [-3.598, 10.76, 11.728], [-3.593, 14.376, 11.711], [0.004, 3.612, 11.721], [0.005, 7.206, 11.741], [-3.662, 8.964, 12.721], [-3.625, 12.572, 12.69], [-0.045, 1.805, 12.693], [-0.042, 5.405, 12.712], [-0.02, 8.991, 12.732], [-1.838, 7.201, 13.467], [-1.878, 10.754, 13.436], [-5.437, 10.785, 13.38], [1.743, 3.596, 13.377], [-1.843, 3.604, 13.425], [-1.875, 8.983, 14.426], [-5.468, 8.98, 14.322], [1.743, 1.8, 14.313], [1.768, 5.392, 14.332], [-1.826, 5.393, 14.388], [-3.712, 9.043, 15.302], [-3.667, 12.682, 15.248], [-0.031, 1.726, 15.258], [-0.006, 5.302, 15.284], [-0.042, 9.004, 15.317], [2.555, 7.219, 17.299], [3.2, 4.824, 17.186], [-3.398, 13.174, 17.189], [-0.972, 12.593, 17.21], [-0.412, 10.182, 17.164], [0.207, 7.808, 17.149], [4.372, 8.993, 17.197], [4.999, 6.613, 17.353], [-1.596, 14.971, 17.358], [0.844, 14.373, 17.295], [1.413, 11.962, 17.342], [1.988, 9.633, 17.355], [3.035, 8.563, 19.332], [3.616, 6.167, 19.325], [-2.991, 14.556, 19.295], [-0.558, 13.943, 19.324], [0.018, 11.545, 19.31], [0.615, 9.16, 19.318], [1.205, 6.776, 19.276], [5.426, 7.998, 19.288], [-1.152, 16.356, 19.336], [-2.362, 12.183, 19.288], [1.838, 13.367, 19.321], [2.443, 10.969, 19.337], [3.454, 9.94, 21.368], [4.053, 7.544, 21.368], [4.652, 5.148, 21.368], [-0.139, 15.33, 21.368], [0.46, 12.934, 21.368], [1.058, 10.538, 21.368], [1.657, 8.143, 21.368], [2.256, 5.747, 21.368], [2.855, 3.352, 21.368], [-1.936, 13.533, 21.368], [-1.337, 11.137, 21.368], [-0.738, 8.742, 21.368], [2.656, 7.145, 23.424], [3.254, 4.749, 23.424], [-3.334, 13.134, 23.424], [-0.938, 12.535, 23.424], [-0.339, 10.139, 23.424], [0.26, 7.744, 23.424], [4.452, 8.941, 23.424], [5.051, 6.546, 23.424], [-1.537, 14.931, 23.424], [0.859, 14.332, 23.424], [1.458, 11.936, 23.424], [2.057, 9.54, 23.424]]}, "run_times": ["search of a film's placings with PET-MAD (108 atoms): 60 s on 16 vCPUs (Intel Xeon).", "r²SCAN+rVV10 relaxation of a slab, 5 runs (48 to 108 atoms): 56 to 305 s each on 16 vCPUs (AMD EPYC, Intel Xeon).", "r²SCAN+rVV10 levels of a slab (108 atoms): 81 s on 16 vCPUs (AMD EPYC)."]}